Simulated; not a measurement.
{"subject": "Diffusion of Zr in place of Rh, with one Rh vacancy, along the Σ5 (310)[001] symmetric tilt boundary of RhAl (CsCl type)", "series": ["Vacancies, alone or with a guest, diffusing along the Σ5 (310)[001] symmetric tilt boundary of RhAl (CsCl type), in which the moving element changes", "Diffusion of Zr in place of Rh, with one Rh vacancy, along grain boundaries of RhAl (CsCl type), in which the boundary changes"], "method": "Plane-wave PAW r²SCAN in our DFT code, at a cutoff of 450 eV, with no spin–orbit coupling, zero-point energy, tunnelling or entropy. The periodic cell has 156 sites and one defect, 8.9 Å from its images. Its size is fixed, as are the atoms at its second boundary, 12.7 Å away. The perfect crystal's cell has 128 sites, and meshes that are about as dense. The perfect crystal's lowest form was also relaxed in r²SCAN in a cell of 432 sites. That changes its lowest energy by -0.12 eV in r²SCAN, and the segregation energies count from there. PBEsol and RPBE take r²SCAN's change. The perfect crystal's barriers are still the smaller cell's. A learned potential proposed the defect's forms and the hops between them, some of several atoms at once, within about 4.5 Å of the boundary. An optimiser of ours then relaxed on r²SCAN's forces the forms that might be lowest, and the forms and saddles of the lowest routes, aiming at 0.03 eV/Å, on 5 k-points and with a Gaussian smearing of 0.25 eV. Those runs had no spin. It passed by those of the host's hops that the potential, corrected by the case's DFT results, put about 0.3 eV or more under their route's top. Hops in which atoms pass from site to site in a ring round the cell, or that take an antisite about half its width from the rest of the defect, were left out. Each relaxed hop was traced from end to end, in steps that move no atom by more than about 1 Å, so a short one may have no points but its ends and its top. No frequencies were calculated. Each energy is a single point on 27 k-points, with a search for lower electronic states, extrapolated from a smearing of 0.15 eV. There the program solves a few k-points and interpolates to the rest, and the search's trials take a coarser mesh. The other methods are such single points on r²SCAN's deciding structures, on 27 k-points, scaled to their own volume of RhAl: PBEsol (360 eV, lengths × 0.9977) and RPBE (360 eV, lengths × 1.0142). Lengths, charges and moments are r²SCAN's. A route is a chain of hops that carries Zr on without end, at least partly along the named direction, and its migration barrier is its highest point over that defect's lowest form. A guest and its vacancy or extra atom travel together, within about half the cell's width, so routes on which they part are left out. Of the host's atoms only Rh was sent from site to site, so forms and routes with antisites weren't sought, though any that turned up count. They could raise or lower the barrier. Each migration barrier counts from the lowest state in its own cell, so where the boundary binds the mover it can have a higher one than the crystal and still carry more.", "known_errors": "In random cases without a gap, a second search, twice as hard and on another potential, changed the easiest direction's value by 0.03 eV on average (2% of the mean value), and by over 0.1 eV in 4 of 32, and the other direction's by 0.02 eV on average (1% of the mean value), and by over 0.1 eV in 3 of 32. In tests, mostly of metals' grain boundaries, a new search in a cell of about twice the area changed the easiest direction's value by 0.15 eV on average (8% of the mean value), and by over 0.1 eV in 7 of 12, and the other direction's by 0.13 eV on average (6% of the mean value), and by over 0.1 eV in 3 of 11. One ordered boundary or interface at 0 K isn't a real one, which is more disordered and has many routes. ", "lab_check": "Too few measurements could be compared to pass or fail our migration barriers in conducting compounds. The mean error of r²SCAN was 1.56 eV for 3 loosely measured activation energies of guests in films of TiN (205% of their size, with all of ours too high). Such measurements disagree widely, and a film may have open gaps between its grains.", "clean_boundary": {"method": "r²SCAN", "crystal": "CsCl type", "sigma": 5, "disorientation_deg": 36.87, "energy_J_m2": 1.503, "excess_volume_A": 0.47, "work_of_separation_J_m2": 3.5, "roomiest_hole_radius_A": 2.24, "roomiest_hole_radius_in_the_bulk_A": 1.67, "repeat_in_coincidence_cells": 1, "found_by": "A search of 1,000 trials on interatomic potentials, ranked by the learned PET-MAD, varied the grains' slide, the boundary's number of atoms and its repeat, at the crystal's composition. r²SCAN relaxed the lowest candidates, and this is the lowest of those that ended soundly, or the simplest that ties with it."}, "doubts": ["Some of these results are doubtful; see the notes after them."], "in_the_perfect_crystal": [{"defect": "Zr in place of Rh, with one Rh vacancy", "searched": {"PET-MAD": {"starts": 20, "forms": 5, "paths": 16}, "r²SCAN": {"forms": 3, "paths": 2}}, "forms": [{"form": "A", "Zr": {"neighbours_A": {"Al": [2.73, 2.73, 2.74, 2.74, 2.74, 2.74, 2.76, 2.77], "Rh": [2.9, 2.91, 2.93, 2.94, 3.01, 3.01]}, "next_atom_beyond_those_A": 4.18, "Voronoi_volume_A3": 14.9, "from_the_nearest_Rh_site_A": 0.07, "Bader_charge_e": 1.19}, "emptiest_Rh_site_before_it_was_emptied": {"neighbours_A": {"Al": [2.58, 2.58, 2.58, 2.58, 2.58, 2.58, 2.58, 2.58], "Rh": [2.98, 2.98, 2.98, 2.98, 2.98, 2.98]}, "next_atom_beyond_those_A": 4.21, "Voronoi_volume_A3": 13.2}, "nearest_atom_to_that_site_now_A": 2.36, "Zr_to_that_A": 4.14, "over_the_lowest_form_eV": {"r²SCAN": 0.0}}, {"form": "B", "Zr": {"neighbours_A": {"Al": [2.71, 2.71, 2.71, 2.71, 2.74, 2.74, 2.74, 2.74], "Rh": [2.86, 2.92, 2.92, 2.93, 2.94]}, "next_atom_beyond_those_A": 4.16, "Voronoi_volume_A3": 14.9, "from_the_nearest_Rh_site_A": 0.1, "Bader_charge_e": 0.92}, "emptiest_Rh_site_before_it_was_emptied": {"neighbours_A": {"Al": [2.58, 2.58, 2.58, 2.58, 2.58, 2.58, 2.58, 2.58], "Rh": [2.98, 2.98, 2.98, 2.98, 2.98, 2.98]}, "next_atom_beyond_those_A": 4.21, "Voronoi_volume_A3": 13.2}, "nearest_atom_to_that_site_now_A": 2.5, "Zr_to_that_A": 3.08, "over_the_lowest_form_eV": {"r²SCAN": 1.1}}], "main_hops": [{"hop": 1, "between_forms": ["B", "B"], "atoms_that_move_A": [["Zr", 3.18]], "Zr_at_the_top": {"neighbours_A": {"Al": [2.49, 2.49, 2.49, 2.49]}, "next_atom_beyond_those_A": 3.32, "Voronoi_volume_A3": 18.4, "Bader_charge_e": 0.25}, "top_over_its_two_ends_eV": {"r²SCAN": [0.89, 0.89]}, "top_over_the_lowest_form_eV": {"r²SCAN": 1.99}}, {"hop": 2, "between_forms": ["A", "B"], "atoms_that_move_A": [["Rh", 3.05]], "Rh_at_the_top": {"neighbours_A": {"Al": [2.32, 2.32, 2.34, 2.35]}, "next_atom_beyond_those_A": 3.15, "Voronoi_volume_A3": 17.1, "Bader_charge_e": -1.89, "moment_muB": 0.02}, "top_over_its_two_ends_eV": {"r²SCAN": [3.92, 2.82]}, "top_over_the_lowest_form_eV": {"r²SCAN": 3.92}}], "lowest_route_in_any_direction": {"hops_in_a_repeat": 5, "repeat_A": 2.98, "highest_hop": 2, "migration_barrier_eV": {"r²SCAN": 3.92, "PBEsol": 3.84, "RPBE": 3.47}}}], "at_the_boundary": [{"defect": "Zr in place of Rh, with one Rh vacancy", "searched": {"PET-MAD": {"starts": 91, "forms": 120, "paths": 235}, "r²SCAN": {"forms": 17, "paths": 11, "further_tops_looked_at": 3}}, "forms": [{"form": "A", "Zr": {"height_A": 0.0, "neighbours_A": {"Rh": [2.82, 3.2, 3.2, 3.2, 3.2, 3.6, 3.6], "Al": [2.88, 2.88, 3.02, 3.02, 3.02, 3.02, 3.47, 3.47, 3.48, 3.48]}, "next_atom_beyond_those_A": 4.01, "Voronoi_volume_A3": 20.2, "from_the_nearest_Rh_site_A": 1.31}, "emptiest_Rh_site_before_it_was_emptied": {"height_A": 1.29, "neighbours_A": {"Al": [2.47, 2.47, 2.51, 2.51, 2.69, 2.69], "Rh": [2.59, 2.89, 2.92, 2.98, 2.98]}, "next_atom_beyond_those_A": 3.3, "Voronoi_volume_A3": 14.3}, "nearest_atom_to_that_site_now_A": 1.32, "Zr_to_that_A": 1.32, "over_the_lowest_form_eV": {"r²SCAN": 0.0}}, {"form": "B", "Zr": {"height_A": 0.85, "neighbours_A": {"Rh": [2.37, 2.88, 2.94, 2.94, 3.13], "Al": [2.76, 2.78, 2.89, 2.92, 2.92, 2.94]}, "next_atom_beyond_those_A": 3.21, "Voronoi_volume_A3": 16.9, "from_the_nearest_Rh_site_A": 0.52}, "emptiest_Rh_site_before_it_was_emptied": {"height_A": 1.29, "neighbours_A": {"Al": [2.47, 2.47, 2.51, 2.51, 2.69, 2.69], "Rh": [2.59, 2.89, 2.92, 2.98, 2.98]}, "next_atom_beyond_those_A": 3.3, "Voronoi_volume_A3": 14.3}, "nearest_atom_to_that_site_now_A": 2.36, "Zr_to_that_A": 3.66, "over_the_lowest_form_eV": {"r²SCAN": 1.18}}, {"form": "C", "Zr": {"height_A": 0.85, "neighbours_A": {"Rh": [2.37, 2.75, 2.9, 3.11], "Al": [2.72, 2.83, 2.89, 2.91, 2.99, 3.05]}, "next_atom_beyond_those_A": 3.19, "Voronoi_volume_A3": 17.6, "from_the_nearest_Rh_site_A": 0.57}, "emptiest_Rh_site_before_it_was_emptied": {"height_A": 1.29, "neighbours_A": {"Al": [2.47, 2.47, 2.51, 2.51, 2.69, 2.69], "Rh": [2.59, 2.89, 2.92, 2.98, 2.98]}, "next_atom_beyond_those_A": 3.3, "Voronoi_volume_A3": 14.3}, "nearest_atom_to_that_site_now_A": 2.39, "Zr_to_that_A": 3.23, "over_the_lowest_form_eV": {"r²SCAN": 1.58}}, {"form": "D", "Zr": {"height_A": 1.69, "neighbours_A": {"Rh": [2.64, 2.95, 2.96, 3.27, 3.35], "Al": [2.73, 2.73, 2.82, 2.82, 2.85, 2.85, 2.91, 2.91]}, "next_atom_beyond_those_A": 3.72, "Voronoi_volume_A3": 16.7, "from_the_nearest_Rh_site_A": 0.39}, "emptiest_Rh_site_before_it_was_emptied": {"height_A": 0.0, "neighbours_A": {"Al": [2.62, 2.62, 2.62, 2.62, 2.69, 2.69, 2.69, 2.69], "Rh": [2.98, 2.98, 3.15, 3.15, 3.3, 3.3]}, "next_atom_beyond_those_A": 4.16, "Voronoi_volume_A3": 15.0}, "nearest_atom_to_that_site_now_A": 2.44, "Zr_to_that_A": 3.99, "over_the_lowest_form_eV": {"r²SCAN": 2.68}}, {"form": "E", "Zr": {"height_A": 1.66, "neighbours_A": {"Rh": [2.58, 2.93, 2.94], "Al": [2.74, 2.74, 2.79, 2.79, 2.83, 2.83, 2.95, 2.95]}, "next_atom_beyond_those_A": 3.34, "Voronoi_volume_A3": 16.7, "from_the_nearest_Rh_site_A": 0.42}, "emptiest_Rh_site_before_it_was_emptied": {"height_A": 3.06, "neighbours_A": {"Al": [2.5, 2.5, 2.57, 2.57, 2.62, 2.62, 2.64, 2.64], "Rh": [2.92, 2.98, 2.98, 2.98, 3.02, 3.15]}, "next_atom_beyond_those_A": 4.17, "Voronoi_volume_A3": 13.3}, "nearest_atom_to_that_site_now_A": 2.25, "Zr_to_that_A": 3.25, "over_the_lowest_form_eV": {"r²SCAN": 2.74}}, {"form": "F", "Zr": {"height_A": 2.68, "neighbours_A": {"Rh": [2.59, 2.95, 3.01, 3.02], "Al": [2.79, 2.79, 2.83, 2.83, 3.06, 3.07, 3.23, 3.23]}, "next_atom_beyond_those_A": 3.37, "Voronoi_volume_A3": 18.3, "from_the_nearest_Rh_site_A": 0.92}, "emptiest_Rh_site_before_it_was_emptied": {"height_A": 2.08, "neighbours_A": {"Al": [2.53, 2.53, 2.57, 2.57, 2.61, 2.61, 2.73, 2.73], "Rh": [2.89, 2.98, 2.98, 3.02, 3.04]}, "next_atom_beyond_those_A": 4.15, "Voronoi_volume_A3": 13.9}, "nearest_atom_to_that_site_now_A": 2.46, "Zr_to_that_A": 3.75, "host_atoms_well_off_their_sites": 2, "over_the_lowest_form_eV": {"r²SCAN": 3.01}}], "main_hops": [{"hop": 1, "between_forms": ["C", "C"], "atoms_that_move_A": [["Zr", 3.4]], "Zr_at_the_top": {"height_A": 0.81, "neighbours_A": {"Rh": [2.53, 2.54], "Al": [2.58, 2.67, 2.71]}, "next_atom_beyond_those_A": 3.22, "Voronoi_volume_A3": 19.2, "moment_muB": 0.29}, "top_over_its_two_ends_eV": {"r²SCAN": [0.35, 0.35]}, "top_over_the_lowest_form_eV": {"r²SCAN": 1.92}}, {"hop": 2, "between_forms": ["A", "B"], "atoms_that_move_A": [["Rh", 2.98], ["Zr", 0.85]], "Zr_at_the_top": {"height_A": 0.57, "neighbours_A": {"Rh": [2.37, 2.85, 2.94, 3.1], "Al": [2.79, 2.86, 2.9, 3.01, 3.02, 3.09, 3.22]}, "next_atom_beyond_those_A": 3.24, "Voronoi_volume_A3": 17.6}, "top_over_its_two_ends_eV": {"r²SCAN": [2.09, 0.91]}, "top_over_the_lowest_form_eV": {"r²SCAN": 2.09}}, {"hop": 3, "between_forms": ["B", "C"], "atoms_that_move_A": [["Rh", 2.33]], "Rh_at_the_top": {"height_A": 0.28, "neighbours_A": {"Al": [2.53, 2.55, 2.69, 2.74]}, "next_atom_beyond_those_A": 3.03, "Voronoi_volume_A3": 18.7}, "top_over_its_two_ends_eV": {"r²SCAN": [0.94, 0.54]}, "top_over_the_lowest_form_eV": {"r²SCAN": 2.12}}, {"hop": 4, "between_forms": ["E", "F"], "atoms_that_move_A": [["Zr", 3.92], ["Al", 1.52], ["Al", 1.52]], "Zr_at_the_top": {"height_A": 2.5, "neighbours_A": {"Al": [2.54, 2.54, 2.55, 2.55]}, "next_atom_beyond_those_A": 3.3, "Voronoi_volume_A3": 20.1}, "top_over_its_two_ends_eV": {"r²SCAN": [2.48, 2.21]}, "top_over_the_lowest_form_eV": {"r²SCAN": 5.22}}, {"hop": 5, "between_forms": ["E", "D"], "atoms_that_move_A": [["Rh", 3.24]], "Rh_at_the_top": {"height_A": 1.5, "neighbours_A": {"Al": [2.34, 2.34, 2.41, 2.41]}, "next_atom_beyond_those_A": 3.14, "Voronoi_volume_A3": 18.7}, "top_over_its_two_ends_eV": {"r²SCAN": [2.84, 2.9]}, "top_over_the_lowest_form_eV": {"r²SCAN": 5.58}}], "lowest_route_along_[001]": {"hops_in_a_repeat": 5, "repeat_A": {"[001]": 2.98, "[1-30]": 0.0}, "highest_hop": 3, "migration_barrier_eV": {"r²SCAN": 2.12, "PBEsol": 2.06, "RPBE": 1.82}}, "lowest_route_along_[1-30]": {"hops_in_a_repeat": 18, "repeat_A": {"[001]": 0.0, "[1-30]": 9.42}, "highest_hop": 5, "migration_barrier_eV": {"r²SCAN": 5.58, "PBEsol": 5.55, "RPBE": 4.94}}}], "result": {"in the perfect crystal": {"migration_barrier_eV": {"r²SCAN": 3.92, "PBEsol": 3.84, "RPBE": 3.47}}, "along [001]": {"migration_barrier_eV": {"r²SCAN": 2.12, "PBEsol": 2.06, "RPBE": 1.82}}, "along [1-30]": {"migration_barrier_eV": {"r²SCAN": 5.58, "PBEsol": 5.55, "RPBE": 4.94}}, "segregation_energy_eV_negative_if_bound": {"r²SCAN": -3.21, "PBEsol": -3.1, "RPBE": -2.78}, "easiest_top_over_the_lowest_state_in_the_perfect_crystal_eV": {"r²SCAN": -1.1, "PBEsol": -1.04, "RPBE": -0.96}, "easiest_direction_less_the_perfect_crystal_eV": {"r²SCAN": -1.81, "PBEsol": -1.77, "RPBE": -1.65}, "agreement": "The methods agree on the sign. In r²SCAN, PBEsol and RPBE the migration barrier is lower along the boundary. They span 0.16 eV, or 9% of the largest.", "with_the_segregation_energy_counted": {"about": "That difference plus the segregation energy is the change in the activation energy of the flux that this defect carries, while it's dilute and in equilibrium with the perfect crystal. A strongly bound one soon fills its sites, and then gains less. Another defect may carry more.", "easiest_direction_less_the_perfect_crystal_eV": {"r²SCAN": -5.02, "PBEsol": -4.88, "RPBE": -4.43}, "agreement": "The methods agree on the sign. In r²SCAN, PBEsol and RPBE that flux has a lower activation energy along the boundary. They span 0.59 eV, or 12% of the largest."}, "second_code": "On the same structures and the relaxations' k-points, r²SCAN gives the easiest route a migration barrier of 2.08 eV in our DFT code and 2.09 eV in VASP, 0% apart.", "log10_rates": {"about": "The common logarithm of (kT/h) exp(−E/kT), per second, with that migration barrier as E. The prefactor is assumed, and entropies and correlation are left out, so it may be off by a few powers of ten. It's for a defect that is already there.", "at_100_C": {"easiest direction": {"r²SCAN": -15.7, "PBEsol": -14.9, "RPBE": -11.7, "spread": 4.0}, "perfect crystal": {"r²SCAN": -40.1, "PBEsol": -39.0, "RPBE": -34.0, "spread": 6.1}}, "at_400_C": {"easiest direction": {"r²SCAN": -2.7, "PBEsol": -2.3, "RPBE": -0.5, "spread": 2.2}, "perfect crystal": {"r²SCAN": -16.2, "PBEsol": -15.6, "RPBE": -12.8, "spread": 3.4}}}}, "structures": {"of": "Zr in place of Rh, with one Rh vacancy, at the boundary, relaxed in r²SCAN", "cell_A": [[8.9356, 0.0, 0.0], [0.0, 9.419, 0.0], [0.0, 0.0, 25.4271]], "boundary_at_z_A": 12.71, "symbols": "Al Al Al Al Al Al Al Al Al Al Al Al Al Al Al Rh Rh Rh Rh Rh Rh Rh Rh Rh Al Al Al Al Al Al Al Al Al Al Al Al Al Al Al Al Al Al Al Al Al Al Al Al Al Al Al Al Al Al Al Al Al Al Al Al Al Al Al Al Al Al Al Al Al Al Al Al Al Al Al Al Al Al Al Al Al Al Al Al Al Al Al Rh Rh Rh Rh Rh Rh Rh Rh Rh Rh Rh Rh Rh Rh Rh Rh Rh Rh Rh Rh Rh Rh Rh Rh Rh Rh Rh Rh Rh Rh Rh Rh Rh Rh Rh Rh Rh Rh Rh Rh Rh Rh Rh Rh Rh Rh Rh Rh Rh Rh Rh Rh Rh Rh Rh Rh Rh Rh Rh Rh Rh Rh Rh Rh Rh Rh Rh Zr", "lowest_form_A": [[1.49, 8.92, 0.0], [1.49, 6.07, 1.3], [1.49, 3.24, 1.94], [1.49, 3.24, 23.49], [1.49, 6.07, 24.12], [4.47, 8.92, 0.0], [4.47, 6.07, 1.3], [4.47, 3.24, 1.94], [4.47, 3.24, 23.49], [4.47, 6.07, 24.12], [7.45, 8.92, 0.0], [7.45, 6.07, 1.3], [7.45, 3.24, 1.94], [7.45, 3.24, 23.49], [7.45, 6.07, 24.12], [0.0, 4.36, 0.0], [0.0, 1.32, 1.29], [0.0, 1.32, 24.13], [2.98, 4.36, 0.0], [2.98, 1.32, 1.29], [2.98, 1.32, 24.13], [5.96, 4.36, 0.0], [5.96, 1.32, 1.29], [5.96, 1.32, 24.13], [1.49, 0.45, 3.06], [1.49, 7.06, 3.98], [1.49, 4.2, 4.95], [1.49, 1.41, 5.89], [1.48, 8.0, 6.86], [1.48, 5.21, 7.77], [1.48, 2.35, 8.75], [1.43, 8.96, 9.75], [1.51, 6.15, 10.73], [1.53, 3.37, 11.41], [1.68, 0.78, 12.72], [1.54, 3.37, 14.02], [1.51, 6.15, 14.7], [1.43, 8.96, 15.68], [1.48, 2.35, 16.68], [1.49, 5.21, 17.66], [1.49, 8.0, 18.57], [1.49, 1.41, 19.54], [1.49, 4.2, 20.48], [1.49, 7.06, 21.45], [1.49, 0.45, 22.37], [4.47, 0.45, 3.06], [4.47, 7.06, 3.98], [4.47, 4.2, 4.95], [4.47, 1.41, 5.89], [4.47, 8.01, 6.85], [4.47, 5.22, 7.76], [4.47, 2.36, 8.72], [4.47, 8.96, 9.66], [4.47, 6.21, 10.78], [4.47, 3.38, 11.41], [4.47, 0.48, 12.72], [4.47, 3.38, 14.02], [4.47, 6.21, 14.66], [4.47, 8.96, 15.76], [4.47, 2.36, 16.71], [4.47, 5.22, 17.67], [4.47, 8.01, 18.58], [4.47, 1.41, 19.54], [4.47, 4.2, 20.48], [4.47, 7.06, 21.45], [4.47, 0.45, 22.36], [7.45, 0.45, 3.06], [7.45, 7.06, 3.98], [7.45, 4.2, 4.95], [7.45, 1.41, 5.89], [7.45, 8.0, 6.86], [7.45, 5.21, 7.77], [7.46, 2.35, 8.75], [7.5, 8.96, 9.75], [7.43, 6.15, 10.73], [7.4, 3.37, 11.41], [7.26, 0.78, 12.72], [7.4, 3.37, 14.02], [7.43, 6.15, 14.7], [7.51, 8.96, 15.68], [7.46, 2.35, 16.68], [7.45, 5.21, 17.66], [7.45, 8.0, 18.57], [7.45, 1.41, 19.54], [7.45, 4.2, 20.48], [7.45, 7.06, 21.45], [7.45, 0.45, 22.37], [0.0, 7.96, 2.08], [0.0, 5.1, 3.06], [0.0, 2.35, 4.03], [0.0, 8.93, 4.97], [0.0, 6.12, 5.88], [0.0, 3.3, 6.86], [-0.0, 0.47, 7.8], [-0.0, 7.07, 8.78], [0.0, 4.29, 9.67], [0.0, 1.43, 10.72], [0.0, 5.04, 12.72], [0.0, 1.43, 14.71], [0.0, 4.29, 15.76], [0.0, 7.07, 16.65], [0.0, 0.47, 17.63], [0.0, 3.3, 18.57], [0.0, 6.12, 19.55], [0.0, 8.93, 20.46], [0.0, 2.35, 21.4], [0.0, 5.1, 22.36], [-0.0, 7.96, 23.35], [2.98, 7.96, 2.08], [2.98, 5.11, 3.06], [2.98, 2.35, 4.03], [2.98, 8.94, 4.96], [2.98, 6.12, 5.87], [2.98, 3.3, 6.85], [2.97, 0.48, 7.78], [2.97, 7.08, 8.71], [2.99, 4.31, 9.63], [2.99, 1.46, 10.61], [2.92, 8.1, 11.43], [2.98, 5.13, 12.72], [2.92, 8.1, 14.0], [3.0, 1.46, 14.82], [2.99, 4.31, 15.8], [2.97, 7.08, 16.72], [2.97, 0.48, 17.65], [2.98, 3.3, 18.58], [2.98, 6.12, 19.56], [2.98, 8.94, 20.46], [2.98, 2.35, 21.4], [2.98, 5.11, 22.36], [2.98, 7.96, 23.34], [5.96, 7.96, 2.08], [5.96, 5.11, 3.06], [5.96, 2.35, 4.03], [5.96, 8.94, 4.96], [5.96, 6.12, 5.87], [5.96, 3.3, 6.85], [5.96, 0.48, 7.78], [5.96, 7.08, 8.71], [5.95, 4.31, 9.64], [5.94, 1.46, 10.61], [6.02, 8.1, 11.43], [5.96, 5.13, 12.72], [6.02, 8.1, 14.0], [5.94, 1.46, 14.82], [5.95, 4.31, 15.8], [5.97, 7.08, 16.72], [5.97, 0.48, 17.65], [5.96, 3.3, 18.58], [5.96, 6.12, 19.56], [5.96, 8.94, 20.46], [5.96, 2.35, 21.4], [5.96, 5.11, 22.36], [5.96, 7.96, 23.34], [0.0, 7.85, 12.72]], "top_of_the_easiest_route_A": [[1.49, 8.92, 0.0], [1.49, 6.07, 1.3], [1.49, 3.24, 1.94], [1.49, 3.24, 23.49], [1.49, 6.07, 24.12], [4.47, 8.92, 0.0], [4.47, 6.07, 1.3], [4.47, 3.24, 1.94], [4.47, 3.24, 23.49], [4.47, 6.07, 24.12], [7.45, 8.92, 0.0], [7.45, 6.07, 1.3], [7.45, 3.24, 1.94], [7.45, 3.24, 23.49], [7.45, 6.07, 24.12], [0.0, 4.36, 0.0], [0.0, 1.32, 1.29], [0.0, 1.32, 24.13], [2.98, 4.36, 0.0], [2.98, 1.32, 1.29], [2.98, 1.32, 24.13], [5.96, 4.36, 0.0], [5.96, 1.32, 1.29], [5.96, 1.32, 24.13], [1.49, 0.43, 3.05], [1.48, 7.03, 3.97], [1.48, 4.16, 4.94], [1.49, 1.37, 5.88], [1.48, 7.94, 6.85], [1.49, 5.15, 7.76], [1.49, 2.27, 8.75], [1.55, 8.88, 9.71], [1.65, 6.05, 10.69], [1.49, 3.26, 11.4], [1.48, 0.72, 12.8], [1.5, 3.42, 14.03], [1.55, 6.34, 14.54], [1.62, 9.05, 15.78], [1.51, 2.45, 16.7], [1.5, 5.28, 17.66], [1.5, 8.05, 18.58], [1.49, 1.46, 19.55], [1.49, 4.24, 20.48], [1.49, 7.09, 21.46], [1.49, 0.46, 22.37], [4.47, 0.43, 3.05], [4.47, 7.03, 3.97], [4.46, 4.16, 4.94], [4.46, 1.37, 5.86], [4.46, 7.95, 6.82], [4.46, 5.14, 7.74], [4.44, 2.25, 8.74], [4.43, 8.89, 9.7], [4.41, 6.2, 10.82], [4.48, 3.3, 11.42], [4.52, 0.59, 12.75], [4.49, 3.45, 14.03], [4.4, 6.34, 14.54], [4.43, 9.0, 15.68], [4.46, 2.45, 16.7], [4.47, 5.27, 17.67], [4.47, 8.05, 18.58], [4.47, 1.47, 19.57], [4.47, 4.25, 20.48], [4.47, 7.09, 21.46], [4.47, 0.47, 22.37], [7.45, 0.43, 3.05], [7.44, 7.03, 3.97], [7.44, 4.17, 4.95], [7.45, 1.37, 5.87], [7.45, 7.94, 6.85], [7.45, 5.16, 7.76], [7.45, 2.28, 8.73], [7.4, 8.94, 9.58], [7.27, 5.94, 10.59], [7.43, 3.27, 11.41], [7.37, 0.76, 12.82], [7.43, 3.44, 14.03], [7.48, 6.24, 14.63], [7.38, 9.09, 15.87], [7.45, 2.46, 16.71], [7.46, 5.29, 17.66], [7.45, 8.05, 18.58], [7.45, 1.46, 19.55], [7.45, 4.25, 20.48], [7.45, 7.09, 21.46], [7.45, 0.46, 22.36], [-0.0, 7.95, 2.08], [-0.0, 5.09, 3.06], [-0.0, 2.32, 4.03], [-0.0, 8.9, 4.96], [-0.0, 6.07, 5.88], [-0.0, 3.25, 6.86], [0.0, 0.42, 7.77], [0.02, 7.02, 8.81], [-0.0, 4.21, 9.64], [-0.0, 1.29, 10.66], [0.0, 5.02, 12.58], [0.02, 8.35, 14.16], [0.01, 1.58, 14.87], [0.01, 4.42, 15.75], [0.02, 7.14, 16.72], [0.02, 0.55, 17.67], [0.01, 3.36, 18.58], [0.0, 6.16, 19.57], [0.0, 8.97, 20.47], [0.0, 2.38, 21.41], [0.0, 5.12, 22.37], [0.0, 7.97, 23.35], [2.98, 7.95, 2.08], [2.98, 5.08, 3.05], [2.97, 2.32, 4.02], [2.97, 8.9, 4.96], [2.97, 6.06, 5.84], [2.97, 3.24, 6.85], [2.97, 0.4, 7.78], [3.0, 7.0, 8.71], [2.99, 4.22, 9.64], [2.98, 1.32, 10.68], [2.93, 8.06, 13.0], [2.97, 5.05, 12.67], [3.0, 1.5, 14.78], [2.98, 4.42, 15.75], [2.99, 7.14, 16.71], [3.0, 0.54, 17.66], [2.98, 3.36, 18.58], [2.98, 6.15, 19.59], [2.98, 8.97, 20.47], [2.98, 2.38, 21.41], [2.98, 5.12, 22.38], [2.98, 7.97, 23.35], [5.96, 7.95, 2.08], [5.96, 5.09, 3.06], [5.96, 2.32, 4.02], [5.96, 8.9, 4.95], [5.96, 6.07, 5.86], [5.95, 3.24, 6.83], [5.94, 0.42, 7.74], [5.92, 7.0, 8.69], [5.92, 4.17, 9.6], [5.94, 1.37, 10.64], [6.01, 8.02, 11.41], [5.96, 5.13, 12.7], [6.02, 8.17, 13.99], [5.94, 1.54, 14.84], [5.96, 4.41, 15.78], [5.94, 7.14, 16.71], [5.94, 0.56, 17.69], [5.96, 3.37, 18.58], [5.96, 6.16, 19.56], [5.96, 8.97, 20.47], [5.96, 2.38, 21.41], [5.96, 5.13, 22.37], [5.96, 7.97, 23.35], [-0.16, 7.82, 11.87]]}, "notes_on_the_results": {"doubts": ["For Zr in place of Rh, with one Rh vacancy, at the boundary: its route along [1-30] passes a form with an atom on another element's site, and such routes weren't sought systematically."]}, "run_times": ["search for forms and paths on the learned potential PET-MAD (155 atoms): 4,069 s on 16 vCPUs (AMD EPYC 9755).", "r²SCAN relaxations of forms, paths and saddles in our DFT code, 13 runs (155 atoms): 20 to 111 s each on one H100.", "force constants on the learned potential PET-MAD, from which DFT's optimiser starts, 10 runs (155 atoms): 34 to 202 s each on 8 vCPUs (AMD EPYC 9755).", "search for forms and paths on the learned potential PET-MAD, 11 runs (127 to 155 atoms): 2 to 538 s each on 8 vCPUs (AMD EPYC 9755).", "r²SCAN single point, with a search for lower electronic states, in our DFT code, 18 runs (127 to 432 atoms): 32 to 165 s each on one H100.", "PBEsol stresses of the perfect crystal, for its lattice, in our DFT code (2 atoms): 10 s on 16 vCPUs (AMD EPYC).", "PBEsol single point, with a search for lower electronic states, in our DFT code, 6 runs (127 to 155 atoms): 18 to 29 s each on one H100.", "RPBE stresses of the perfect crystal, for its lattice, in our DFT code (2 atoms): 8 s on 16 vCPUs (AMD EPYC).", "RPBE single point, with a search for lower electronic states, in our DFT code, 6 runs (127 to 155 atoms): 21 to 29 s each on one H100.", "r²SCAN single point, with a search for lower electronic states, in our DFT code (156 atoms): 38 s on one H200.", "PBEsol single point, with a search for lower electronic states, in our DFT code (156 atoms): 18 s on one H200.", "RPBE single point, with a search for lower electronic states, in our DFT code (156 atoms): 21 s on one H200.", "r²SCAN relaxations of forms, paths and saddles in our DFT code, 5 runs (127 atoms): 273 to 917 s each on 8 vCPUs (AMD EPYC 9755).", "r²SCAN single point, with a search for lower electronic states, in our DFT code (128 atoms): 207 s on 16 vCPUs (AMD EPYC).", "PBEsol single point, with a search for lower electronic states, in our DFT code (128 atoms): 87 s on 16 vCPUs (AMD EPYC).", "RPBE single point, with a search for lower electronic states, in our DFT code (128 atoms): 80 s on 16 vCPUs (AMD EPYC).", "r²SCAN relaxation in our DFT code (127 atoms): 156 s on 8 vCPUs (AMD EPYC 9755).", "r²SCAN relaxation in our DFT code (431 atoms): 17 s on one H100."]}